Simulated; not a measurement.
{"formula": "RbK2Sn2Br7", "space_group": "Imm2", "property": "spin–orbit splittings at the band edges", "method": {"name": "r²SCAN with spin–orbit coupling", "program": "dft", "known_error": "In our tests on 11 semiconductors with no atom heavier than tellurium, r²SCAN's split-off energies were typically 5% under the measured ones (in Carrier and Wei, arXiv:cond-mat/0403409), while its gaps are usually too narrow, and its spin splittings have had only one test against measurement (Sakano et al., arXiv:1205.3005)."}, "notes": ["The bands, and so the gap, were made self-consistent with spin–orbit coupling, with no atom moved.", "Coordinates of k are in the reciprocal axes of the conventional cell.", "The remaining notes are on the crystal's structure and ground state.", "The gap of a halide in r²SCAN+rVV10 is typically 25 to 35% too narrow, by our tests.", "With spin–orbit coupling a gap in r²SCAN+rVV10 is usually too narrow, so it needn't be nearer the real one than the gap without."], "caution": "The crystal's structure or ground state is in some doubt; see the notes after the results.", "structure": {"cell": {"a": 6.058, "b": 22.959, "c": 6.344}, "sites": [["Rb", "2a", 0, 0, 0], ["K", "4d", 0, 0.2617, 0.5056], ["Sn", "4d", 0, 0.3806, 0.9514], ["Br", "2b", 0, 0.5, 0.8402], ["Br", "4d", 0, 0.1144, 0.4485], ["Br", "4d", 0, 0.2496, 1.0097], ["Br", "4d", 0, 0.4017, 0.3644]], "relaxed_in": "r²SCAN+rVV10", "starting_structure": "a calculated one from the Alexandria database"}, "values": {"r²SCAN_gap_without_the_coupling_eV": 1.98, "r²SCAN_gap_with_the_coupling_eV": 1.87, "valence_top_at": "zone-boundary point k = (0.5, 0.5, 0.5)", "conduction_bottom_at": "zone-boundary point k = (0.5, 0.5, 0.5)", "valence_spin_splitting_meV": 16, "conduction_spin_splitting_meV": 40}, "ground_state": {"method": "r²SCAN+rVV10", "program": "dft", "energy_above_hull_meV_per_atom": 66, "magnetic_order": "none"}, "notes_on_the_results": {"notes": ["Without the coupling, the conduction edge at the zone-boundary point k = (0.5, 0.5, 0.5) has three levels within 453 meV. With it, the second pair of levels there lies 335 meV higher than the first, and the third 539 meV higher. The closest fit to one threefold level has a split-off energy of 245 meV. That doesn't count as a value, since levels so far apart may be unrelated, and fit by chance.", "Without the coupling, the valence edge isn't a threefold level that lies clear of the other bands, so it gets no split-off energy.", "Spins at the valence edge: the band's two branches lie 16 meV apart, with their spins along [0 0 1]. The edge is a valley away from the k-points at which time reversal makes them meet, so it has no linear coefficient. Of such points the band comes nearest to the edge at the zone-boundary point k = (0.5, 0, 0.5), 7.4 meV lower, near which its branches part by 2αk, with α of 0.49 eV Å roughly along [1 0 0], 0.09 along [0 1 0], and next to nothing at right angles to both.", "Spins at the conduction edge: the band's two branches lie 40 meV apart, with their spins along [0 0 1]. The edge is a valley away from the k-points at which time reversal makes them meet, so it has no linear coefficient. Of such points the band comes nearest to the edge at the zone-boundary point k = (0.5, 0, 0.5), 21 meV higher, near which its branches part by 2αk, with α of 0.99 eV Å roughly along [1 0 0], 0.23 along [0 1 0], and next to nothing at right angles to both.", "The remaining notes are on the crystal's structure and ground state.", "The crystal's relaxation moved far from the starting structure."]}, "run_times": {"this_property": ["r²SCAN single point, 2 runs (12 atoms): 12 s (24 k-points) and 32 s (120 k-points) on 4 vCPUs (Intel Xeon).", "r²SCAN single point with band energies (12 atoms, 24 k-points, bands at 61 k-points): 19 s on 16 vCPUs (Intel Xeon).", "r²SCAN single point with band energies, 3 runs (12 atoms, 24 k-points): from 21 s (bands at 15 k-points) to 36 s (bands at 30 k-points) on 4 vCPUs (Intel Xeon), summing to 93 s.", "r²SCAN+SOC single point with band energies (12 atoms, 24 k-points, with a search for the band edges over many further k-points): 92 s on 16 vCPUs (Intel Xeon).", "Together these used 39 vCPU-minutes."]}}